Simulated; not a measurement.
{"formula": "NbFe2", "space_group": "P6_3/mmc", "property": "surface energy and work function", "of": {"face": "(1 0 -1 1)", "terminations": ["half a plane of Nb, with 2 Fe at 0.53 Å beneath it as cut", "half a plane of Nb, with Nb at 0.62 Å and Fe at 0.71 Å beneath it as cut"]}, "method": {"name": "r²SCAN on a slab", "program": "dft", "known_error": "In our r²SCAN tests on four faces of Fe and Ni, work functions were 0.25 to 1.0 eV too low, and Fe's mean surface energy matched measurement; other magnets' are untested."}, "notes": ["The slab was started in the crystal's magnetic order, and no other was tried at the face.", "The surface stress is rough: in our test on one face of a metal, it went from 0.8 to 1.9 N/m with the mesh and the thickness.", "The moments are sizes, for each element's outermost atoms, however deep those lie. Each is within a sphere whose radius is about 0.4 of its atom's shortest bond, so a change in that bond at the face changes the value by that alone.", "The cut leaves half of one plane on each side, and a face that ends in a whole plane can have very different values.", "The slab's two sides differ, so its energy and stress are their means, and any pair of numbers is in the order of the terminations.", "The slab is bare and stoichiometric. A learned potential (PET-OMat) chose its cut and starting positions, from which r²SCAN relaxed it, with its middle held. A reconstruction may have been missed, and no other thickness was tried.", "The remaining notes are on the crystal's structure and ground state.", "r²SCAN puts the magnetic metals Cr, Fe and Co too low in energy beside many of their compounds, so one that has been made can seem unstable, most of all where that element is among its competing phases.", "r²SCAN can give a metal moments that are too large, or that the real one lacks, and can choose the wrong order."], "structure": {"cell": {"a": 4.889, "c": 7.955}, "sites": [["Nb", "4f", "1/3", "2/3", 0.0569], ["Fe", "2a", 0, 0, 0], ["Fe", "6h", 0.8311, 0.6622, 0.25]], "relaxed_in": "r²SCAN", "starting_structure": "a calculated one from the Materials Project", "slab": {"atoms": 72, "thickness_A": 11.2, "surface_cell": {"a": 4.89, "b": 18.02, "gamma": 90.0}}}, "values": {"mean_surface_energy_J_per_m2": 2.75, "work_function_eV": [4.11, 4.01], "mean_tensile_surface_stress_averaged_over_directions_N_per_m": 1.6, "outer_atoms_move_out_from_slab_middle_A": [{"Nb": -0.33}, {"Nb": -0.35}], "moment_within_spheres_of_topmost_atoms_μB": [{"Fe": 2.85}, {"Fe": 2.94}], "their_moment_within_spheres_in_the_crystal_μB": [{"Fe": 2.54}, {"Fe": 2.54}]}, "ground_state": {"method": "r²SCAN", "program": "dft", "energy_above_hull_meV_per_atom": 3, "magnetic_order": "ferromagnetic"}, "notes_on_the_results": {"notes": ["The cut breaks 43.1 Nb–Fe (2.81 to 2.89 Å), 15.9 Fe–Fe (2.41 to 2.48 Å) and 6.8 Nb–Nb (2.96 to 3.07 Å) bonds per nm², for the two new faces together.", "Another cut of this face gives 2.74 J/m², as the mean of its two sides."]}, "run_times": {"this_property": ["The learned potential PET-OMat, first guess at the structure, which DFT may not use (12 atoms): 7 s on 4 vCPUs (AMD EPYC).", "The learned potential PET-OMat, screening and relaxations of candidate slabs, 3 runs (at most 96 atoms): from 44 s (1 face) to 2.2 min (12 faces) on 16 vCPUs, summing to 4.1 min.", "r²SCAN relaxation in a fixed cell, 4 runs (spin-polarised, cell with vacuum): from 37 s (24 atoms, 64 k-points, 6 steps) to 12 min (72 atoms, 16 k-points, 6 steps) on 16 vCPUs, summing to 19 min.", "r²SCAN single point, 8 runs (spin-polarised): from 19 s (12 atoms, 1,296 k-points) to 10 min (72 atoms, 36 k-points, cell with vacuum) on 16 vCPUs (Intel Xeon), summing to 26 min.", "Together these used 13 vCPU-hours.", "These runs were for 4 cuts of its faces together."]}}